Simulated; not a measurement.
{"formula": "IrSbS", "space_group": "Pca2_1", "property": "Pockels effect", "method": {"name": "r²SCAN perturbation theory for χ⁽²⁾, the Raman tensors, the Born charges and the vibrations at Γ, in a clamped cell at 0 K and at low optical frequency", "program": "The DFT code for χ⁽²⁾, the Raman tensors and the refractive indices for the vibrations, the Born charges and the clamped permittivity for the crystal's structure, with our own scripts for combining those by Veithen, Gonze and Ghosez's formula", "known_error": "In our tests on three crystals whose gaps in r²SCAN are under 1.5 eV, CdSe's r was 0.9 times the measured one, GaAs's 1.4 times, and CuCl's had the wrong sign."}, "notes": ["r is in Voigt's notation, with x, y and z along a, b and c. Symmetry gives the entries that aren't listed, and all change sign in the inverted crystal.", "Each largest value is over all polarisations of the light and directions of the field. The field's sense, which isn't given, is the one that makes r positive, and its parts' signs follow that.", "A field E changes the refractive index n by −n³rE/2.", "The values leave out spin–orbit coupling.", "The remaining notes are on the crystal's structure and ground state.", "The gap in r²SCAN is typically 20 to 30% too narrow, by our tests."], "structure": {"cell": {"a": 6.079, "b": 6.066, "c": 6.079}, "sites": [["Ir", "4a", 0.0093, 0.2347, 0], ["Sb", "4a", 0.1194, 0.6344, 0.1166], ["S", "4a", 0.118, 0.1266, 0.3795]], "relaxed_in": "r²SCAN", "starting_structure": "a calculated one from the Materials Project"}, "values": {"largest_r_pm_per_V": 0.6, "largest_n3r_pm_per_V": 32.3, "largest_n3r_over_the_permittivity_along_the_field_pm_per_V": 1.74, "of_the_largest_r": {"light_polarised": "at θ = 67° from z and φ = 90° from x", "field": "at θ = 30° from z and φ = 90° from x", "electrons_part_pm_per_V": 0.53, "ions_part_pm_per_V": 0.07, "clamped_permittivity_along_the_field": 18.6, "vibrations_that_give_most": [{"frequency_cm-1": 166, "part_pm_per_V": 0.32, "kinetic_energy": "64% on Sb and 35% on Ir"}, {"frequency_cm-1": 111, "part_pm_per_V": -0.19, "kinetic_energy": "59% on Ir and 37% on Sb"}, {"frequency_cm-1": 207, "part_pm_per_V": -0.09, "kinetic_energy": "70% on Sb and 24% on Ir"}]}, "r_pm_per_V": {"r23": 0.59, "r42": 0.43, "r51": 0.11, "r13": 0.11, "r33": 0.09}, "electrons_parts_pm_per_V": {"r23": 0.48, "r42": 0.48, "r51": 0.1, "r13": 0.11, "r33": 0.03}, "ions_parts_pm_per_V": {"r23": 0.11, "r42": -0.05, "r51": 0.01, "r13": 0.01, "r33": 0.06}, "refractive_indices_for_light_polarised": {"along a": 3.777, "along b": 3.773, "along c": 3.796}}, "ground_state": {"method": "r²SCAN", "program": "dft", "energy_above_hull_meV_per_atom": 0, "magnetic_order": "none"}, "notes_on_the_results": {"notes": ["The electrons' response keeps r²SCAN's own gap, which is about 1.3 eV on its k-mesh, though a mesh can miss the band edges. The cell is clamped, as above its acoustic resonances, so the part that a piezoelectric strain adds is left out.", "The product n³r is largest for about the same light and field as r.", "The ratio of n³r to the clamped permittivity along the field is largest for about the same light and field as n³r. That permittivity is 18.5.", "The structure was relaxed with older ones. The vibrations and the Born charges have the older ones too."]}, "run_times": {"this_property": ["r²SCAN DFPT Γ-point phonons, permittivity and Born charges with their ground state (12 atoms, 96 k-points, further k-points of its own for the field's response): 91 s on 16 vCPUs (AMD EPYC).", "r²SCAN DFPT Raman tensors and χ⁽²⁾ with their ground state (12 atoms, 4×4×4 k-mesh, further k-points of its own for the field's response): 6.7 min on 16 vCPUs (Intel Xeon).", "Together these used 2.2 vCPU-hours."]}}